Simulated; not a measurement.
{"formula": "MgB2O4", "space_group": "Pbcn", "property": "lattice thermal conductivity", "of": {"temperature_K": 300}, "method": {"name": "the phonons' Boltzmann equation with three-phonon, four-phonon and isotope scattering, and wave-like tunnelling between branches, on forces from r²SCAN", "program": "The DFT code, phono3py 4.13 and FourPhonon 1.3, with our own scripts for the force constants", "known_error": "In our test of r²SCAN near 300 K on 44 crystals that are bonded in three dimensions, it lay typically 13% above single crystals' measured values and 50% above polycrystals', and one in ten was off by a factor of 2."}, "notes": ["The crystal is taken as perfectly ordered, and any mixing of its elements on one kind of site, as in a solid solution, would usually lower the conductivity, and greatly if their masses differ widely.", "The conductivity is a mean over directions, for the perfect lattice as it is at 0 K, whether or not that survives to this temperature.", "The force constants were fitted to the forces in 50 randomly displaced supercells, with Born charges found by perturbation theory with r²SCAN.", "The strongest bonds set the cubic forces' share, which says little of a loosely held atom.", "The carriers' medians are weighted by the heat that each mode carries, and that of the free path needn't be the product of the other two. These medians follow whichever modes still carry the heat, so more scattering can raise them.", "The carriers' speed along a direction is only its part that way, and the figures that name no direction are of the mean.", "Branches are counted from the lowest at each wavevector.", "The phonons' mesh has 189 wavevectors, and a listed mode's share of the heat is that of all its equivalent wavevectors together. The modes nearest Γ also stand for the longer waves that the mesh misses, so their shares, and those of the lowest frequencies, depend on the mesh.", "Tunnelling between branches is in the conductivity, and is left out of the shares of the heat and of the medians.", "An element's sites are numbered in the order in which the structure lists them.", "Wavevectors q are in the reciprocal axes of the conventional cell.", "The remaining notes are on the crystal's structure and ground state.", "The gap in r²SCAN is typically 20 to 30% too narrow, by our tests."], "caution": "The crystal's structure or ground state is in some doubt; see the notes after the results.", "values": {"conductivity_W_per_m_K": 6.7, "conductivity_by_axis_W_per_m_K": {"a": 3.7, "b": 12, "c": 4.2}, "isotopically_pure_conductivity_W_per_m_K": 7.0, "conductivity_in_100_nm_grains_W_per_m_K": 5.9, "conductivity_by_axis_within_one_100_nm_grain_W_per_m_K": {"a": 3.4, "b": 11, "c": 3.5}, "frequency_below_which_heat_is_carried_in_100_nm_grains_cm-1": {"50%": 161, "90%": 634}, "percent_of_heat_by_the_lowest_three_branches_in_100_nm_grains": 30, "lattice_thermal_diffusivity_mm2_per_s": 2.7, "isochoric_heat_capacity_MJ_per_m3_K": 2.43, "heat_carriers": {"median_free_path_nm": 6.2, "median_speed_km_per_s": 3.8, "median_lifetime_ps": 1.9, "percent_of_heat_capacity_that_carries_half_the_heat": 6.0}, "heat_carriers_along_the_best_direction": {"median_speed_km_per_s": 5.1, "median_lifetime_ps": 1.2, "percent_of_heat_capacity_that_carries_half_the_heat": 3.5}, "heat_carriers_along_the_worst_direction": {"median_speed_km_per_s": 2.3, "median_lifetime_ps": 2.0, "percent_of_heat_capacity_that_carries_half_the_heat": 1.9}, "frequency_below_which_heat_is_carried_cm-1": {"50%": 141, "90%": 631}, "percent_of_heat_by_frequency_cm-1": {"0 to 100": 41, "100 to 200": 19, "200 to 300": 7, "300 to 400": 5, "400 to 500": 7, "500 to 600": 8, "600 to 700": 7, "700 to 800": 2, "800 to 900": 2, "over 900": 3}, "percent_of_heat_by_branch": {"1": 9, "2": 12, "3": 14, "4": 7, "5": 4, "6": 2, "7 to 84": 51}, "modes_that_carry_the_most_heat": [{"branch": 3, "at": "q = (0, 1/9, 1/7)", "equivalent_wavevectors": 4, "frequency_cm-1": 87, "speed_km_per_s": 8.0, "lifetime_ps": 6.4, "percent_of_heat": 3.2}, {"branch": 2, "at": "q = (0, 1/9, 1/7)", "equivalent_wavevectors": 4, "frequency_cm-1": 58, "speed_km_per_s": 6.0, "lifetime_ps": 9.1, "percent_of_heat": 2.6}, {"branch": 3, "at": "q = (0, 1/9, 0)", "equivalent_wavevectors": 2, "frequency_cm-1": 86, "speed_km_per_s": 7.9, "lifetime_ps": 8.7, "percent_of_heat": 2.5}, {"branch": 4, "at": "q = (1/3, 1/9, 1/7)", "equivalent_wavevectors": 8, "frequency_cm-1": 90, "speed_km_per_s": 6.2, "lifetime_ps": 3.7, "percent_of_heat": 2.2}, {"branch": 3, "at": "q = (0, 0, 1/7)", "equivalent_wavevectors": 2, "frequency_cm-1": 55, "speed_km_per_s": 6.0, "lifetime_ps": 12, "percent_of_heat": 2.0}, {"branch": 2, "at": "q = (0, 1/9, 2/7)", "equivalent_wavevectors": 4, "frequency_cm-1": 90, "speed_km_per_s": 8.0, "lifetime_ps": 4.5, "percent_of_heat": 1.9}, {"branch": 4, "at": "q = (1/3, 1/9, 0)", "equivalent_wavevectors": 4, "frequency_cm-1": 89, "speed_km_per_s": 6.9, "lifetime_ps": 3.5, "percent_of_heat": 1.5}, {"branch": 3, "at": "q = (1/3, 1/9, 2/7)", "equivalent_wavevectors": 8, "frequency_cm-1": 92, "speed_km_per_s": 5.4, "lifetime_ps": 3.3, "percent_of_heat": 1.2}], "heat_capacity_weighted_anharmonic_linewidth_percent_of_frequency": 2.1, "cubic_forces_at_classical_thermal_displacements_percent_of_harmonic": 13, "four_phonon_percent_of_heat_carrying_phonons_scattering": 13, "tunnelling_percent_of_conductivity": 9}, "structure": {"cell": {"a": 11.12, "b": 4.31, "c": 5.671}, "sites": [["Mg", "4c", 0, 0.1254, 0.25], ["B", "8d", 0.1915, 0.3235, 0.5919], ["O", "8d", 0.0828, 0.2071, 0.5552], ["O", "8d", 0.2043, 0.3546, 0.1149]], "relaxed_in": "r²SCAN", "starting_structure": "a guess, made by putting other elements into another crystal's structure, and relaxing or resizing it with learned potentials"}, "ground_state": {"method": "r²SCAN", "program": "dft", "energy_above_hull_meV_per_atom": 69, "magnetic_order": "none"}, "notes_on_the_results": {"notes": ["The conductivity would be 16% higher without four-phonon scattering, and 2% lower in the relaxation-time approximation.", "Our own correction for the longest sound waves, which phono3py's mesh samples poorly, gives 7% of the conductivity.", "The grains' walls are taken to scatter every phonon. The conductivity in grains includes 0.58 W/(m K) of tunnelling, which was calculated again with the walls' scattering added to the modes' widths. The values by axis within one grain include tunnelling.", "Tunnelling isn't calculated again for the mean values without four-phonon scattering and with one isotope of each element, but is held at 0.58 W/(m K).", "By the fitted force constants, the lowest optical mode at Γ is 91 cm⁻¹, moving the atoms mostly along c, with 54% of its kinetic energy on O (46% on O1) and 42% on Mg; and the lowest mode of the waves that double the cell, at q = (1/2, 0, 0), is 44 cm⁻¹, moving the atoms mostly along c, with 60% of its kinetic energy on O (33% on O2 and 27% on O1), 22% on Mg and 19% on B. A mode can be low because its atoms are heavy, so these shares needn't show which atom is held most loosely.", "A separate calculation of its harmonic spectrum, by frozen waves, found no imaginary mode at its own wavevectors.", "The remaining notes are on the crystal's structure and ground state.", "Another structure of this formula, one from OQMD in space group C2/c, lies 36 meV per atom below the crystal."]}, "run_times": {"this_property": ["Drawing of randomly displaced supercells: 2 s on 4 vCPUs (AMD EPYC).", "r²SCAN single point, 54 runs: from 5 s (84 atoms, 4 k-points) to 21 s (112 atoms, 4 k-points) on 16 vCPUs, summing to 8.5 min.", "r²SCAN DFPT permittivity and Born charges with their ground state (28 atoms, 32 k-points, further k-points of its own for the field's response): 11 s on 16 vCPUs (AMD EPYC).", "phono3py and FourPhonon, phonon Boltzmann transport with three-phonon scattering and randomly sampled four-phonon processes, after a fit of force constants to given forces (28 atoms, 189 three-phonon q-points): 12 min on 16 vCPUs (AMD EPYC).", "Together these used 5.4 vCPU-hours."]}}